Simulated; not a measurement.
{"formula": "NaPbClF2", "space_group": "Cmcm", "property": "electric field gradients and quadrupole couplings", "method": {"name": "r²SCAN", "program": "dft", "known_error": "In our tests on 74 crystals, 83 quadrupole couplings of various elements lay typically 10% from the measured ones, and within 25% four times in five, though small ones can be far off."}, "notes": ["The gradients are for atoms at rest. Vzz is the tensor's principal value of largest size. A coupling is the size of eQVzz/h, for the isotope's tabulated quadrupole moment Q (Stone, IAEA, INDC(NDS)-0833, 2021).", "Spin–orbit coupling is left out, which can move the gradients at and beside Pb. In our tests it moved some heavy elements' by next to nothing, and Bi's in Bi₂Se₃ by over half.", "We haven't compared a gradient at Pb with measurement, so the known error doesn't cover it.", "The remaining notes are on the crystal's structure and ground state.", "Without spin–orbit coupling, the gap in r²SCAN of a halide of Tl or Pb is typically about 10% too narrow.", "With spin–orbit coupling a gap in r²SCAN is usually too narrow, so it needn't be nearer the real one than the gap without."], "structure": {"cell": {"a": 5.637, "b": 12.105, "c": 5.553}, "sites": [["Na", "4c", 0, 0.0838, 0.25], ["Pb", "4c", 0, 0.3858, 0.25], ["Cl", "4c", 0, 0.7561, 0.25], ["F", "8e", 0.26, 0, 0]], "relaxed_in": "r²SCAN", "starting_structure": "a calculated one from the Open Quantum Materials Database"}, "values": {"sites": {"Na": {"Vzz_1e21_V_per_m2": 1.21, "asymmetry": 0.17, "isotope": "23Na", "quadrupole_coupling_size_MHz": 3.05, "highest_NQR_line_MHz": 1.53}, "Pb": {"Vzz_1e21_V_per_m2": -7.87, "asymmetry": 0.1}, "Cl": {"Vzz_1e21_V_per_m2": -1.13, "asymmetry": 0.09, "Vzz_axis": "along b", "isotope": "35Cl", "quadrupole_coupling_size_MHz": 2.23, "highest_NQR_line_MHz": 1.12}, "F": {"Vzz_1e21_V_per_m2": 3.78, "asymmetry": 0.72}}}, "ground_state": {"method": "r²SCAN", "program": "dft", "energy_above_hull_meV_per_atom": 25, "magnetic_order": "none"}, "notes_on_the_results": {"notes": ["By Löwdin's projections, Cl's p orbital along the axis of Vzz holds 1.88 electrons, and the two across it 1.86 each on average. These counts move charge from anions to cations, so they compare only between sites with like neighbours, and to about 0.03 electron. In our tests an imbalance of under 0.2 electron followed the gradient poorly."]}, "run_times": {"this_property": ["r²SCAN single point with electric field gradients (10 atoms, 200 k-points): 17 s on 4 vCPUs (Intel Xeon).", "r²SCAN single point (10 atoms, 200 k-points): 21 s on 4 vCPUs (Intel Xeon).", "Together these used 2.5 vCPU-minutes."]}}